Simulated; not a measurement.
{"formula": "La2Pt4AuGe3", "space_group": "P-4m2", "property": "optical response and colour of a metal", "method": {"name": "r²SCAN", "program": "dft", "known_error": "In our tests on 21 metals, its reflectance near 633 nm missed the measured one by 4 percentage points in the median, but by 19 to 28 in copper, TiN and AuAl₂, and in an earlier test by 38 in VN."}, "notes": ["The spectrum is that of independent particles, without local fields or spin–orbit coupling. The free electrons' damping isn't calculated, but taken as 0.1 eV. The transitions between bands are smeared by 0.1 eV, and their lifetimes, which would smooth peaks and dips, are left out.", "A reflectance is a flat surface's at normal incidence, and the colour is that of its mirror reflection in daylight. They and ε are means over polarisations. The film is free-standing and has that mean ε, and the sunlight is AM1.5G. The sphere is far smaller than the wavelength, and a value for a range is a mean over photon energy. The dip is the lowest clear local minimum from 390 to 750 nm, and its place is only rough.", "r²SCAN misplaces the f levels of La, so the transitions from or to them are unreliable.", "The lowest plasmon is taken as the first energy at which ε₁ rises through zero with an ε₂ under 2, or under 5 if that zero is sharp. The strongest peak of energy loss can lie far higher. Over 8 eV ε₁ often grazes zero, so the plasmon can be many eV wide, and another zero could have counted. Its energy hasn't been tested against measurement."], "structure": {"cell": {"a": 4.387, "c": 10.368}, "sites": [["La", "2g", 0, 0.5, 0.2554], ["Pt", "1a", 0, 0, 0], ["Pt", "1b", 0.5, 0.5, 0], ["Pt", "2g", 0, 0.5, 0.6446], ["Au", "1c", 0.5, 0.5, 0.5], ["Ge", "1d", 0, 0, 0.5], ["Ge", "2g", 0, 0.5, 0.8774]], "relaxed_in": "r²SCAN", "starting_structure": "a calculated one from the Alexandria database"}, "values": {"unscreened_plasma_energy_of_free_electrons_eV": 4.27, "least_unscreened_plasma_energy_over_polarisations_eV": 2.79, "polarisation_of_plasmon_and_onset": "across c", "lowest_plasmon_eV": 13.15, "interband_onset_eV": null, "reflectance_percent": {"450 nm": 44, "550 nm": 45, "633 nm": 47, "650 nm": 51}, "permittivity_at_633_nm": {"ε1": -1.3, "ε2": 11}, "dip_in_reflectance": {"wavelength_nm": 600, "reflectance_percent": 43}, "interband_ε2": {"0.5 eV": 61, "0.75 eV": 45, "1 eV": 33, "1.25 eV": 22, "1.5 eV": 18, "2 eV": 11, "3 eV": 10, "5 eV": 8.3}, "plasmonic_quality_−ε1/ε2_at_633_nm": 0.11, "colour_CIELAB": {"L*": 73, "a*": -2, "b*": 2, "C*": 3}, "sunlight_absorbed_by_an_opaque_piece_percent": 43, "daylight_through_a_10_nm_film_percent": 32, "width_of_hyperbolic_range_eV": 0.0, "absorption_of_a_small_sphere_in_water_um2_per_um3": {"400 to 700 nm": 19, "700 to 1350 nm": 6.6}, "mean_interband_ε2_from_800_to_2500_nm": 33}, "ground_state": {"method": "r²SCAN", "program": "dft", "energy_above_hull_meV_per_atom": 60, "magnetic_order": "none"}, "notes_on_the_results": {"notes": ["The free electrons' plasma energy is 4.27 eV (4.8 across c and 2.8 along c). The plasmon is given for light polarised across c, where the crystal conducts best. That polarisation's ε₁ first rises through zero at 1.98 eV, but with an ε₂ of 13 that is too damped to count as a plasmon. The lowest zero that is sharp, or has little loss, is the plasmon at 13.15 eV.", "For light polarised across c, the ε₂ of the transitions between bands is already over 1 at 0.3 eV, the lowest energy that is looked at, so no onset is given. A clear window, in which it stays under 1 just above the plasmon, is looked for only where the plasmon lies under 5 eV.", "Between 0.5 and 5 eV, a small sphere of it in water absorbs with its most prominent peak at 1.96 eV, where its cross-section for each volume is 18 μm² per μm³ and ε is −2.6 + 9.3i for the polarisation that absorbs most. By 5 eV that cross-section has risen further, to 50. The sphere's plasmon needs ε₁ near −3.5 and a small ε₂.", "From 2.37 eV to 2.89 eV, ε₁ is negative for one polarisation and positive for another, and that is the widest of several such stretches. But to count as hyperbolic it has to be larger in size than ε₂ in both, and no such range is 0.05 eV wide. Within that stretch it comes nearest at 2.56 eV, where ε is −1.9 + 13i across c and 1.9 + 12i along c."]}, "run_times": {"this_property": ["r²SCAN single point with independent-particle optics (10 atoms, 294 k-points, 147-point k-mesh for the optics, 183 bands, k·p interpolation between the k-points): 1.7 min on 4 vCPUs (AMD EPYC)."]}}